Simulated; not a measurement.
{"formula": "ScRh3", "space_group": "Pm-3m", "property": "relaxed structure and ground state", "method": {"name": "PBE+D3", "program": "dft", "in_general": "The crystal is relaxed with density functional theory in a plane-wave PAW code, using PBE+D3, with spin. That is PBE, a GGA functional, with the D3(BJ) correction for dispersion forces. DFT starts from a learned potential's guess (PET-MAD or PET-OMat) where that lies near the starting structure, and from the starting structure too where the guess goes far. A few collinear magnetic orders are tried wherever a moment survives, and the relaxation keeps the starting symmetry unless such an order lowers it. All this is at 0 K, for perfectly ordered crystals, without zero-point energy, spin–orbit coupling or a Hubbard U."}, "values": {"volume_Å3_per_atom": 14.61, "density_g_per_cm3": 10.05, "formation_energy_eV_per_atom": -0.628, "band_gap_eV": 0.0, "magnetic_order": "none"}, "structure": {"cell": {"a": 3.88}, "sites": [["Sc", "1a", 0, 0, 0], ["Rh", "3c", 0, 0.5, 0.5]], "relaxed_in": "PBE+D3", "starting_structure": "a measured one from the Crystallography Open Database", "before_relaxation": {"space_group": "Pm-3m", "cell": {"a": 3.9}, "sites": [["Sc", "1a", 0, 0, 0], ["Rh", "3c", 0, 0.5, 0.5]]}}, "measured": ["Measured at an unlisted temperature: a = 3.900 Å (Dwight et al., Acta Crystallographica 14, 75, 1961; COD 2310176). The relaxed volume is 1.5% smaller."], "notes_on_the_results": {"notes": ["Relaxed ScRh₃: space group Pm-3m, 4 atoms in the primitive cell, 14.61 Å³ per atom, 10.05 g/cm³", "Neighbours: Sc has 12 Rh at 2.74 Å [cuboctahedron]. Rh has 4 Sc at 2.74 Å and 8 Rh at 2.74 Å [cuboctahedron]. The shortest Sc–Sc distance is 3.88 Å.", "Formation energy: −0.628 eV per atom, from hcp Sc (space group P6_3/mmc) and fcc Rh (space group Fm-3m).", "Magnetism: no moments. No lower state came from starting with parallel or opposed spins.", "Band gap (PBE+D3): none, so it is a metal. The density of states at the Fermi level, averaged over about 0.1 eV, is 0.97 per eV per atom."]}, "run_times": {"this_calculation": ["PBE+D3 single point, 16 runs: from 5 s (4 atoms, 686 k-points, light settings) to 24 s (8 atoms, 432 k-points, spin-polarised, light settings) on 4 vCPUs (Intel Xeon), summing to 3.1 min.", "PBE+D3 relaxation, 2 runs (4 atoms): 8 s (686 k-points, 5 steps) and 21 s (3,456 k-points, 2 steps) on 4 vCPUs (Intel Xeon).", "PBE+D3 single point with band energies (4 atoms, 686 k-points, bands at 140 k-points): 7 s on 4 vCPUs (Intel Xeon).", "s-dftd3, D3 dispersion energies at several volumes (4 atoms): 2 s on 4 vCPUs (AMD EPYC).", "Together these used 15 vCPU-minutes."]}}